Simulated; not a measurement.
{"formula": "LaNb2Ru2", "space_group": "I4/mmm", "property": "plasma frequency and Fermi velocity", "method": {"name": "r²SCAN", "program": "The DFT code and BoltzTraP2 26.3.1", "known_error": "In our tests on 28 metals, its plasma frequencies missed the measured ones by 13% in the median and were mostly too high, most of all in the magnets Fe and FeSn, at 1.7 and 2.6 times the measured."}, "notes": ["BoltzTraP2 interpolated the bands from 3562 irreducible k-points. The sums over the Fermi surface are at 300 K, without spin–orbit coupling. The plasma frequency is Drude's, unscreened. All electrons are taken to have one mean free path λ, which isn't calculated. Correlations that make electrons heavier are left out."], "values": {"plasma_frequency_eV": 3.76, "rms_fermi_velocity_1e5_m_per_s": 3.93, "resistivity_times_mean_free_path_1e-16_ohm_m2": 14.4, "lowest_plasma_frequency_eV": 3.25, "highest_plasma_frequency_eV": 4.0, "resistivity_times_mean_free_path_along_best_axis_1e-16_ohm_m2": 13.3, "resistivity_times_mean_free_path_along_worst_axis_1e-16_ohm_m2": 17.3}, "structure": {"cell": {"a": 4.423, "c": 10.657}, "sites": [["La", "2a", 0, 0, 0], ["Nb", "4d", 0, 0.5, 0.25], ["Ru", "4e", 0, 0, 0.3746]], "relaxed_in": "r²SCAN", "starting_structure": "a calculated one from the Open Quantum Materials Database"}, "ground_state": {"method": "r²SCAN", "program": "dft", "energy_above_hull_meV_per_atom": 59, "magnetic_order": "none"}, "notes_on_the_results": {"notes": ["The plasma frequency is 4.00 eV in the ab plane and 3.25 along c, with a root mean square of 3.76. On their own k-mesh, these sums have 0.73 states per eV and atom at the Fermi level.", "The resistivity times λ is 13.3 × 10⁻¹⁶ Ω m² in the ab plane and 17.3 along c, with a harmonic mean of 14.4."]}, "run_times": {"this_property": ["r²SCAN single point with band energies, 6 runs (5 atoms, 512 k-points): from 9 s (bands at 89 k-points) to 21 s (bands at 320 k-points) on 4 vCPUs (AMD EPYC), summing to 96 s.", "r²SCAN single point with band energies, 4 runs (5 atoms, 512 k-points): from 6 s (bands at 444 k-points) to 16 s (bands at 1,781 k-points) on 16 vCPUs (AMD EPYC), summing to 49 s.", "BoltzTraP2, band interpolation and Boltzmann transport, 4 runs (5 atoms, 5 bands): from 4 s (89 irreducible k-points) to 11 s (1,224 irreducible k-points) on 4 vCPUs (AMD EPYC), summing to 24 s.", "BoltzTraP2, band interpolation and Boltzmann transport (5 atoms, 5 bands, 3,562 irreducible k-points): 81 s on 32 vCPUs (AMD EPYC).", "Together these used 64 vCPU-minutes."]}}